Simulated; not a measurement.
{"property": "hyperfine couplings of a paramagnetic defect, as ESR and ENDOR would see them", "host": "rutile TiO₂", "formula": "TiO2", "defect": "Mg on a site of Ti next to Mg on a site of Ti", "symbol": "Mg_Ti–Mg_Ti", "charge": -1, "spin_S": "1/2", "method": "Every coupling is calculated by DFT, and not measured, in the plane-wave PAW program VASP 6.6.1 (a patched build), with the tensors as in Szász, Hornos, Marsman and Gali (Phys. Rev. B 88, 075202). Each is under its method's name: the screened hybrid HSE06; DD-PBE0, an unscreened hybrid with a share of 1/ε∞ = 0.143 of exact exchange (with ε∞ from r²SCAN in our DFT code); the meta-GGA r²SCAN; or the GGA PBEsol. With less exact exchange a trapped carrier tends to spread further. The cell has 144 sites, on r²SCAN's lattice from our DFT code, with the Γ point alone, a cutoff of 405 eV and the PAW files Mg_pv, O and Ti_sv. The starting structure and the spin came from an earlier search over sites, shapes and spins, in r²SCAN and HSE06 in our DFT code. HSE06 relaxed it at that spin, aiming at forces under 0.05 eV/Å. Each method was then made self-consistent at that one structure and spin, from HSE06's orbitals. The contact term includes VASP's perturbative term for the core's polarisation at O and Ti, which VASP finds with a GGA's potential in every method. It leaves out the frozen core's polarisation at Mg. The calculation is scalar-relativistic, with no spin–orbit coupling, and so has no g shift and no orbital term. It has no vibrations either. Nuclear spins, moments and abundances are from EasySpin's table, after Stone (IAEA INDC(NDS)-0658 and 0650).", "lab_check": "For nuclei other than transition-metal guests' own, the method passed its check against 73 measured couplings of 45 centres: HSE06's median error in a coupling's size was 7%, with 65 within 30%. DD-PBE0's was 7%, r²SCAN's 10% and PBEsol's 19%. HSE06's median error in 16 measured quadrupole couplings' sizes was 8%, and 58 of 71 centres had the point group of their source's model. Signs weren't checked, and many of the measured values were read from abstracts or from others' tables. Another 8 measured centres have no finished calculation.", "known_error": "In tests in HSE06 on a few centres, the largest coupling of the atom with the most spin changed by up to 7% in a cell twice as large (5 centres, in SiC, AlN, Si₃N₄ and HfO₂), by up to 3% with a higher cutoff and finer grids (9 centres), and by under 1% when relaxed further (10). In the first two of those tests, weaker couplings changed by up to 11% and 6%. All of those were at the Γ point. For five more centres in smaller cells of InGaZnO₄, In₂O₃ and ZnO, three of them at a mean-value point, the higher cutoff and finer grids changed none by over 4%. In narrower gaps the spin reaches further, and the errors are larger: for Se⁺ in Si, in PBEsol, 512 sites on a mesh changed the nearest Si's coupling by about 20%, and a weaker one by over a factor of two. Each PAW file was tested on a few small radicals or free ions, against all-electron X2C in PySCF in the same functional, with the coupling's operator by our own code. Each isotope below has VASP's error in a for the worst test with s-like spin, and for the worst with pure p or d spin, whose a comes from polarisation alone, where there was such a test. Those errors are percentages of the all-electron HSE06 value, and a positive one lies on the side away from zero. With p or d spin, much of r²SCAN's and PBEsol's difference from HSE06 in a is this error in the core's treatment, so b and the atoms' spins compare the functionals more fairly. The field gradients weren't tested in that way. Quadrupole couplings of B, Zn, Ga, Ge and In may be somewhat off. Searching 61 defects again, with three times the random moves, found a lower state at 7 of their 183 stable charges (4%).", "definitions": "Couplings are for H = S·A·I, with the state's whole spin S, and include the sign of the isotope's magnetic moment. The isotropic part a is the contact term. The axial part b is half of the dipolar principal value of largest size, so an axial tensor has a + 2b along its axis and a − b across it. At g = 2, 28.0 MHz splits a line by 1 mT. Vzz is the electric field gradient's principal value of largest size, and η is |Vxx − Vyy|/|Vzz|. In the methods other than HSE06, b and Vzz are from the principal values whose axes lie nearest to HSE06's. An atom's spin is the net spin, in electrons, of all the space that is nearer to it than to any other atom, so a vacancy's is shared among its neighbours. The parts by angular momentum are those within its PAW sphere, which misses much of a diffuse orbital and can take in some of a neighbour's. Places are in Å from the defect's middle. They and the axes are in the Cartesian frame of the primitive cell below. A small v is a vacancy.", "notes": ["In the search this charge was never the lowest, at any Fermi level in the gap, so it would be seen only out of equilibrium, as after light or irradiation."], "structure_in_HSE06": {"in_words": "One Mg lies 0.35 Å from a 6-fold site of Ti, with 6 O at 1.90 to 2.07 Å. One Mg lies on a 6-fold site of Ti, with 6 O at 1.98 to 2.25 Å. Those two atoms are 3.16 Å apart. Of the host's other atoms, these have drawn together: O–O from 2.78 to 1.32 Å. Of the host's other atoms, these have drawn apart: Ti–O from 1.95 to 2.90 Å.", "atoms_as_element_x_y_z_spin": ["Mg 0.14 0.07 1.57 0.00", "Mg -0.14 -0.07 -1.57 0.01", "O 1.30 1.56 1.43 0.00", "O 0.76 -0.93 3.09 0.00", "O 0.84 -0.86 -0.04 0.02", "O 0.77 -0.90 -3.15 0.00", "O -1.39 0.33 0.26 0.45", "O -1.64 -1.46 -1.59 0.00", "O -1.10 0.93 -3.08 0.00", "O -1.08 0.93 3.01 0.00", "O -1.61 -0.81 0.89 0.48", "O 1.23 1.50 -1.50 0.00"]}, "spin_on_all_atoms_by_element": {"HSE06": {"Mg": 0.01, "O": 1.01, "Ti": -0.02}, "DD-PBE0": {"Mg": 0.01, "O": 1.01, "Ti": -0.02}, "r²SCAN": {"Mg": 0.01, "O": 1.02, "Ti": -0.02}, "PBEsol": {"Mg": 0.01, "O": 1.01, "Ti": -0.02}}, "isotopes": {"²⁵Mg": {"I": "5/2", "γ/2π_MHz/T": -2.608, "Q_barn": 0.199, "natural_abundance_percent": 10.0, "tests_on_radicals": {"with s-like spin": {"all_electron_a_in_HSE06_MHz": -177, "VASP's_error_percent": {"HSE06": 0, "r²SCAN": -6, "PBEsol": 0}}, "VASP's_error_in_b_in_HSE06_percent": 1}}, "¹⁷O": {"I": "5/2", "γ/2π_MHz/T": -5.774, "Q_barn": -0.0256, "natural_abundance_percent": 0.038, "tests_on_radicals": {"with s-like spin": {"all_electron_a_in_HSE06_MHz": -275, "VASP's_error_percent": {"HSE06": 3, "r²SCAN": 15, "PBEsol": 6}}, "with pure p spin": {"all_electron_a_in_HSE06_MHz": -58.8, "VASP's_error_percent": {"HSE06": 5, "r²SCAN": 69, "PBEsol": 19}}, "VASP's_error_in_b_in_HSE06_percent": 2}}, "⁴⁷Ti": {"I": "5/2", "γ/2π_MHz/T": -2.404, "Q_barn": 0.302, "natural_abundance_percent": 7.44, "tests_on_radicals": {"with pure d spin": {"all_electron_a_in_HSE06_MHz": 54.8, "VASP's_error_percent": {"HSE06": 21, "r²SCAN": -7}}, "with s-like spin": {"all_electron_a_in_HSE06_MHz": -40.1, "VASP's_error_percent": {"HSE06": -18, "r²SCAN": 28, "PBEsol": -20}}, "VASP's_error_in_b_in_HSE06_percent": 6}}}, "about_the_shells": "No symmetry was imposed on the runs. The approximate point group has those of the crystal's operations that keep the nearby atoms within 0.07 Å (0.2 Å in a flexible network, if its bonds match), and the main spins and their couplings within 15%, in HSE06 or on a mesh if one was run. Spins and tensors are averaged over it, since the supercell and its k-point often have less symmetry than the defect. Where they split like nuclei by more than that, the group found is too low. A shell is the nuclei of one element that lie about as far from the defect's middle and whose principal values match within about 5% of the largest, by symmetry or by chance. Its values are their mean, and its place, neighbours and axis are those of one of them. Only the defect's own atoms, those with the most spin and the most strongly coupled are given, and none that lies nearly as close to the defect's image in the next cell. The values are for one frozen structure, whose spin can be gathered on fewer atoms than ESR finds. A real centre that hops or tunnels between like distortions shows their average, and one on another of the host's sites may differ.", "approximate_point_group": "C1", "shells": [{"nucleus": "²⁵Mg", "count": 1, "role": "the defect's own", "place_Å": "0.14 0.07 1.57", "from_the_nearest_atom_with_the_most_spin_Å": 2.07, "neighbours": "6 O at 1.90 to 2.07 Å", "spin_on_each_atom": {"HSE06": -0.001, "DD-PBE0": -0.001, "r²SCAN": -0.001, "PBEsol": 0.0}, "spin_in_its_sphere_in_HSE06": {"s": -0.001, "p": -0.001}, "isotropic_a_MHz": {"HSE06": 1.77, "DD-PBE0": 1.61, "r²SCAN": 1.66, "PBEsol": 1.48}, "axial_b_MHz": {"HSE06": -0.24, "DD-PBE0": -0.24, "r²SCAN": -0.22, "PBEsol": -0.22}, "principal_values_in_HSE06_MHz": [2.14, 1.88, 1.29], "axis_of_b_in_HSE06": "0.82 0.20 0.53", "quadrupole_coupling_eQVzz/h_MHz": {"HSE06": 4.07, "DD-PBE0": 3.95, "r²SCAN": 4.06, "PBEsol": 3.72}, "η_in_HSE06": 0.98}, {"nucleus": "²⁵Mg", "count": 1, "role": "the defect's own", "place_Å": "-0.14 -0.07 -1.57", "from_the_nearest_atom_with_the_most_spin_Å": 2.96, "neighbours": "6 O at 1.98 to 2.25 Å", "spin_on_each_atom": {"HSE06": 0.008, "DD-PBE0": 0.008, "r²SCAN": 0.007, "PBEsol": 0.008}, "spin_in_its_sphere_in_HSE06": {"p": 0.001, "d": 0.001}, "isotropic_a_MHz": {"HSE06": -0.66, "DD-PBE0": -0.7, "r²SCAN": -0.53, "PBEsol": -0.92}, "axial_b_MHz": {"HSE06": -0.53, "DD-PBE0": -0.52, "r²SCAN": -0.51, "PBEsol": -0.47}, "principal_values_in_HSE06_MHz": [-1.73, -0.17, -0.09], "axis_of_b_in_HSE06": "-0.58 0.18 0.79", "quadrupole_coupling_eQVzz/h_MHz": {"HSE06": 8.56, "DD-PBE0": 8.36, "r²SCAN": 8.21, "PBEsol": 7.66}, "η_in_HSE06": 0.74}, {"nucleus": "¹⁷O", "count": 1, "role": "the one with the most spin in HSE06", "place_Å": "-1.61 -0.81 0.89", "neighbours": "1 O at 1.32 Å, 1 Mg at 2.07 Å and 1 Ti at 2.16 Å", "spin_on_each_atom": {"HSE06": 0.476, "DD-PBE0": 0.46, "r²SCAN": 0.451, "PBEsol": 0.415}, "spin_in_its_sphere_in_HSE06": {"s": 0.008, "p": 0.395}, "isotropic_a_MHz": {"HSE06": -44.6, "DD-PBE0": -33.3, "r²SCAN": -63.0, "PBEsol": -19.6}, "core's_part_of_a_in_HSE06_MHz": 69.2, "axial_b_MHz": {"HSE06": -83.5, "DD-PBE0": -80.1, "r²SCAN": -79.0, "PBEsol": -70.0}, "principal_values_in_HSE06_MHz": [-212, 40.9, 36.9], "axis_of_b_in_HSE06": "0.82 -0.38 -0.42", "quadrupole_coupling_eQVzz/h_MHz": {"HSE06": -14.0, "DD-PBE0": -14.0, "r²SCAN": -14.3, "PBEsol": -13.8}, "η_in_HSE06": 0.93}, {"nucleus": "¹⁷O", "count": 1, "place_Å": "-1.39 0.33 0.26", "from_the_nearest_atom_with_the_most_spin_Å": 1.32, "neighbours": "1 O at 1.32 Å, 2 Mg at 2.03 to 2.25 Å and 1 Ti at 2.56 Å", "spin_on_each_atom": {"HSE06": 0.448, "DD-PBE0": 0.436, "r²SCAN": 0.427, "PBEsol": 0.395}, "spin_in_its_sphere_in_HSE06": {"s": 0.008, "p": 0.372}, "isotropic_a_MHz": {"HSE06": -39.4, "DD-PBE0": -30.2, "r²SCAN": -60.0, "PBEsol": -19.8}, "core's_part_of_a_in_HSE06_MHz": 64.9, "axial_b_MHz": {"HSE06": -79.7, "DD-PBE0": -76.9, "r²SCAN": -76.1, "PBEsol": -67.6}, "principal_values_in_HSE06_MHz": [-199, 41.7, 38.9], "axis_of_b_in_HSE06": "0.81 -0.42 -0.41", "quadrupole_coupling_eQVzz/h_MHz": {"HSE06": 16.0, "DD-PBE0": 15.6, "r²SCAN": 15.5, "PBEsol": 14.5}, "η_in_HSE06": 0.91}, {"nucleus": "¹⁷O", "count": 1, "place_Å": "-3.40 1.46 1.43", "from_the_nearest_atom_with_the_most_spin_Å": 2.94, "neighbours": "3 Ti at 1.91 to 2.05 Å", "spin_on_each_atom": {"HSE06": 0.024, "DD-PBE0": 0.031, "r²SCAN": 0.036, "PBEsol": 0.045}, "spin_in_its_sphere_in_HSE06": {"s": 0.001, "p": 0.021}, "isotropic_a_MHz": {"HSE06": -3.48, "DD-PBE0": -3.52, "r²SCAN": -5.96, "PBEsol": -3.55}, "core's_part_of_a_in_HSE06_MHz": 3.57, "axial_b_MHz": {"HSE06": -4.48, "DD-PBE0": -5.47, "r²SCAN": -6.31, "PBEsol": -7.36}, "principal_values_in_HSE06_MHz": [-12.4, 1.06, 0.93], "axis_of_b_in_HSE06": "0.78 -0.45 -0.43", "quadrupole_coupling_eQVzz/h_MHz": {"HSE06": 1.99, "DD-PBE0": 1.78, "r²SCAN": 1.64, "PBEsol": 1.44}, "η_in_HSE06": 0.65}, {"nucleus": "¹⁷O", "count": 1, "place_Å": "-3.95 -0.88 -0.08", "from_the_nearest_atom_with_the_most_spin_Å": 2.53, "neighbours": "3 Ti at 1.90 to 2.01 Å", "spin_on_each_atom": {"HSE06": 0.01, "DD-PBE0": 0.013, "r²SCAN": 0.016, "PBEsol": 0.021}, "spin_in_its_sphere_in_HSE06": {"p": 0.01}, "isotropic_a_MHz": {"HSE06": -2.84, "DD-PBE0": -2.98, "r²SCAN": -3.86, "PBEsol": -3.18}, "core's_part_of_a_in_HSE06_MHz": 1.55, "axial_b_MHz": {"HSE06": -2.17, "DD-PBE0": -2.6, "r²SCAN": -2.96, "PBEsol": -3.56}, "principal_values_in_HSE06_MHz": [-7.18, -0.73, -0.6], "axis_of_b_in_HSE06": "0.85 0.17 0.49", "quadrupole_coupling_eQVzz/h_MHz": {"HSE06": 1.89, "DD-PBE0": 1.61, "r²SCAN": 1.51, "PBEsol": 1.12}, "η_in_HSE06": 0.92}, {"nucleus": "⁴⁷Ti", "count": 1, "place_Å": "-2.61 -2.38 -0.21", "from_the_nearest_atom_with_the_most_spin_Å": 2.16, "neighbours": "6 O at 1.80 to 2.16 Å", "spin_on_each_atom": {"HSE06": -0.006, "DD-PBE0": -0.006, "r²SCAN": -0.008, "PBEsol": -0.007}, "spin_in_its_sphere_in_HSE06": {"p": -0.001, "d": -0.006}, "isotropic_a_MHz": {"HSE06": 1.29, "DD-PBE0": 1.16, "r²SCAN": 2.0, "PBEsol": 1.17}, "core's_part_of_a_in_HSE06_MHz": -0.37, "axial_b_MHz": {"HSE06": -0.05, "DD-PBE0": -0.04, "r²SCAN": -0.05, "PBEsol": -0.01}, "principal_values_in_HSE06_MHz": [1.38, 1.3, 1.2], "quadrupole_coupling_eQVzz/h_MHz": {"HSE06": -43.6, "DD-PBE0": -42.7, "r²SCAN": -42.6, "PBEsol": -40.9}, "η_in_HSE06": 0.31}, {"nucleus": "⁴⁷Ti", "count": 1, "place_Å": "2.04 -2.11 -0.04", "from_the_nearest_atom_with_the_most_spin_Å": 3.98, "neighbours": "6 O at 1.73 to 2.14 Å", "spin_on_each_atom": {"HSE06": 0.0, "DD-PBE0": 0.001, "r²SCAN": 0.0, "PBEsol": 0.001}, "spin_in_its_sphere_in_HSE06": {"p": 0.001}, "isotropic_a_MHz": {"HSE06": -0.85, "DD-PBE0": -1.04, "r²SCAN": -1.41, "PBEsol": -1.27}, "core's_part_of_a_in_HSE06_MHz": -0.02, "axial_b_MHz": {"HSE06": -0.24, "DD-PBE0": -0.28, "r²SCAN": -0.31, "PBEsol": -0.38}, "principal_values_in_HSE06_MHz": [-1.33, -0.64, -0.59], "axis_of_b_in_HSE06": "0.85 -0.49 -0.20", "quadrupole_coupling_eQVzz/h_MHz": {"HSE06": -31.2, "DD-PBE0": -31.9, "r²SCAN": -30.4, "PBEsol": -33.2}, "η_in_HSE06": 0.72}], "agreement_between_methods": {"about": "Each is against HSE06. The overlap is 1 − Σ|s − s′|/Σ(|s| + |s′|) over all atoms, and is 1 where their spins are the same. The counts and the mean are over the shells above that have a principal value of 5 MHz or more in HSE06, and the mean is of the changes' sizes, in the principal value whose axis lies nearest to that of HSE06's largest.", "DD-PBE0": {"overlap_of_the_atoms'_spins": 0.97, "shells_with_the_same_sign_of_a": "4 of 4", "same_strongest_shell": true, "mean_change_in_the_largest_principal_value_percent": 12}, "r²SCAN": {"overlap_of_the_atoms'_spins": 0.95, "shells_with_the_same_sign_of_a": "4 of 4", "same_strongest_shell": true, "mean_change_in_the_largest_principal_value_percent": 24}, "PBEsol": {"overlap_of_the_atoms'_spins": 0.88, "shells_with_the_same_sign_of_a": "4 of 4", "same_strongest_shell": true, "mean_change_in_the_largest_principal_value_percent": 34}}, "host_crystal": {"space_group": "P4_2/mnm", "primitive_cell_Å": ["0.0000 0.0000 2.9532", "4.5962 0.0000 0.0000", "0.0000 4.5962 0.0000"], "supercell_matrix": [[3, 0, 2], [-3, 2, 0], [-3, 0, 2]], "nearest_image_Å": 12.8}, "run_times": ["a rough start in PBEsol or PBEsol+U, an HSE06 relaxation, and the couplings in HSE06 and then in the three other methods, in VASP (144 atoms): 7,914 s on 16 vCPUs (AMD EPYC)."]}